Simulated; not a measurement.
{"formula": "Rh3GaAl2", "space_group": "P4/mmm", "property": "optical response and colour of a metal", "method": {"name": "r²SCAN", "program": "dft", "known_error": "In our tests on 21 metals, its reflectance near 633 nm missed the measured one by 4 percentage points in the median, but by 19 to 28 in copper, TiN and AuAl₂, and in an earlier test by 38 in VN."}, "notes": ["The spectrum is that of independent particles, without local fields or spin–orbit coupling. The free electrons' damping isn't calculated, but taken as 0.1 eV. The transitions between bands are smeared by 0.1 eV, and their lifetimes, which would smooth peaks and dips, are left out.", "A reflectance is a flat surface's at normal incidence, and the colour is that of its mirror reflection in daylight. They and ε are means over polarisations. The film is free-standing and has that mean ε, and the sunlight is AM1.5G. The sphere is far smaller than the wavelength, and a value for a range is a mean over photon energy.", "The lowest plasmon is taken as the first energy at which ε₁ rises through zero with an ε₂ under 2, or under 5 if that zero is sharp. The strongest peak of energy loss can lie far higher. Over 8 eV ε₁ often grazes zero, so the plasmon can be many eV wide, and another zero could have counted. Its energy hasn't been tested against measurement."], "structure": {"cell": {"a": 2.986, "c": 8.952}, "sites": [["Rh", "1a", 0, 0, 0], ["Rh", "2g", 0, 0, 0.3322], ["Ga", "1d", 0.5, 0.5, 0.5], ["Al", "2h", 0.5, 0.5, 0.1657]], "relaxed_in": "r²SCAN", "starting_structure": "a calculated one from the Open Quantum Materials Database"}, "values": {"unscreened_plasma_energy_of_free_electrons_eV": 4.88, "least_unscreened_plasma_energy_over_polarisations_eV": 4.68, "polarisation_of_plasmon_and_onset": "none, as they are those of the mean ε", "lowest_plasmon_eV": 19.92, "interband_onset_eV": null, "reflectance_percent": {"450 nm": 44, "550 nm": 42, "633 nm": 46, "650 nm": 46}, "permittivity_at_633_nm": {"ε1": 1.8, "ε2": 14}, "interband_ε2": {"0.5 eV": 16, "0.75 eV": 20, "1 eV": 21, "1.25 eV": 19, "1.5 eV": 17, "2 eV": 14, "3 eV": 12, "5 eV": 5.0}, "colour_CIELAB": {"L*": 71, "a*": 3, "b*": -1, "C*": 4}, "sunlight_absorbed_by_an_opaque_piece_percent": 48, "daylight_through_a_10_nm_film_percent": 33, "width_of_hyperbolic_range_eV": 0.0, "absorption_of_a_small_sphere_in_water_um2_per_um3": {"400 to 700 nm": 16, "700 to 1350 nm": 7.5}, "mean_interband_ε2_from_800_to_2500_nm": 19}, "ground_state": {"method": "r²SCAN", "program": "dft", "energy_above_hull_meV_per_atom": 0, "magnetic_order": "none"}, "notes_on_the_results": {"notes": ["The free electrons' plasma energy is 4.88 eV (5.0 across c and 4.7 along c). The mean ε₁ first rises through zero at 1.53 eV, but with an ε₂ of 17 that is too damped to count as a plasmon. The lowest zero that is sharp, or has little loss, is the plasmon at 19.92 eV.", "Up to 8 eV, the mean ε₂ of the transitions between bands has local peaks of 21 at 0.9 eV and 11 at 6.4 eV. It is already over 1 at 0.3 eV, the lowest energy that is looked at, so no onset is given. A clear window, in which it stays under 1 just above the plasmon, is looked for only where the plasmon lies under 5 eV.", "Between 0.5 and 5 eV, a small sphere of it in water absorbs with its most prominent peak at 4.64 eV, where its cross-section for each volume is 59 μm² per μm³ and ε is 0.24 + 6.0i. The sphere's plasmon needs ε₁ near −3.5 and a small ε₂."]}, "run_times": {"this_property": ["r²SCAN single point with independent-particle optics (6 atoms, 726 k-points, 41 empty bands, k·p interpolation between the k-points): 6.3 min on 4 vCPUs (AMD EPYC)."]}}